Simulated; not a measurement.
{"material": "amorphous SiO₂/largely crystalline HfO₂ with an oxide layer of 50% In and 50% Sr", "family": "dipole layers between amorphous silica and largely crystalline hafnia", "design": {"dopant": "Sr", "codopant": "In", "share": 50}, "added_cations_1e14_per_cm2": {"In": 3.63, "Sr": 3.63}, "method": "Learned potentials made this structure. NEP89 quenched the two films, and PET-MAD relaxed them, and then, with every mass set to 25 u, melted the middle of the stack at 5000 K, held it at 3200 K for 4.5 ps, cooled it to 1400 K in 9 ps and then to 100 K, and relaxed it. r²SCAN at 500 eV (PAW, Γ point, dipole correction) then relaxed it for up to 12 steps, towards 0.12 eV/Å. Atoms tagged 0 stayed where the potentials put them, and those tagged 2 moved as one body. The undoped stacks' and crystalline oxides' values were calculated beforehand in the DFT code, with the same PAW files. A threshold shift is the vacuum step of a blank, which is the same stack with a layer of HfO₂, less this stack's.", "check_against_measurements": "This method missed its check: for six elements, differences between mean shifts were 0.32 V off, where 0.25 was allowed and predicting no change gives 0.44. That supports a large change's direction, and not its size. The other quantities are unchecked. No measured shift was compared for In. Measured with Sr alone, in other stacks: the most negative of five caps of unknown dose (Kirsch et al., Applied Physics Letters, 2008), whose shifts were 0.25 to 0.6 V in size (Sivasubramani et al., VLSI Symposium 2007).", "limits": "There is no silicon channel, gate metal or fixed charge, and the layer was put at the interface by hand. The potentials have no explicit long-range electrostatics. PET-MAD's energies favour large dipoles more than r²SCAN's do, so it probably exaggerates differences between layers. The slab's free faces can set its gap. The melt's height is fixed by an assumed volume for each oxide, which the added thickness mostly repeats.", "note": "This is one small glass. Its step scatters from glass to glass by 0.6 to 1.2 V, depending on the layer, so only the mean of many is a prediction. A state's shares are as the DFT code divides it among the atoms, and another division would give other shares.", "zero_of_the_shifts": "The blank only adds HfO₂ to HfO₂, which should shift nothing, yet its vacuum step lies 0.26 ± 0.05 V from that of the stack with no layer, for an unknown cause. So the zero of these shifts is unsure by about that much, and those from the blank were mostly more negative than the measured ones.", "threshold_shift_of_all_cells_V": {"mean": -0.814, "standard_error": 0.07, "cells": 127, "mean_from_the_stack_with_no_layer": -0.549}, "r2SCAN": {"vacuum_step_hafnia_less_silica_eV": -0.903, "slab_gap_eV": 3.148, "highest_filled_state_shares": {"Si": 0.0, "O": 0.95, "Hf": 0.04, "Sr": 0.01, "In": 0.0}, "lowest_empty_state_shares": {"Si": 0.06, "O": 0.54, "Hf": 0.01, "Sr": 0.05, "In": 0.34}, "threshold_shift_V": -0.713, "largest_force_left_eV_per_angstrom": 0.063, "dopants": {"In": {"effective_coordination_number": 4.16, "oxygen_bond_angstrom": 2.092, "share_of_its_oxygens_on_Si": 0.5, "share_of_its_oxygens_on_Hf": 0.38}, "Sr": {"effective_coordination_number": 5.3, "oxygen_bond_angstrom": 2.572, "share_of_its_oxygens_on_Si": 0.33, "share_of_its_oxygens_on_Hf": 0.71}}, "Si_O_Si_bridges": 43, "oxygens_on_one_Si": 10, "O_O_bonds": 0}, "structure_from_the_learned_potentials": {"cell_angstrom": [10.5, 10.5, 29.0], "elements": "Si O Si O O O O O O Si O O O O Si Si O Si O Si O O O O Si O Si Si O O Si O O Si Si Si O O O Si O Si O O O Si Si Si Si O O O O O O O O O O O Si Si O O Si O O Si O O O O Hf O O O O O O O O O O O Hf Hf Hf O Hf O O O O O Hf Hf O O Hf O Hf O O O Hf O O O O Hf Hf O O Hf O O O O Hf Hf O O Hf Hf O O Hf O O Hf O O O Hf Hf O O O Hf O Hf O Hf O O Sr O O In In O O O Sr Sr In O In Sr O O O", "tags": "111010101100101011100001100001100000100110101101111001101110001000011100111121222112111212221112212122221211222122212111211211122111122112212222111111111111111111", "positions_angstrom": [[4.008, 9.711, 11.54], [10.3, 1.044, 10.23], [1.795, 8.432, 13.358], [9.895, 1.526, 6.162], [8.118, 3.713, 16.308], [2.95, 8.216, 5.44], [3.072, 9.279, 12.747], [3.954, 6.67, 8.865], [2.615, 3.66, 18.114], [6.961, 5.028, 13.906], [7.539, 0.433, 5.394], [5.524, 9.154, 5.365], [1.313, 7.446, 12.05], [8.316, 4.594, 7.806], [6.744, 8.924, 10.756], [4.426, 3.384, 8.688], [3.477, 3.01, 12.622], [7.277, 4.349, 9.032], [1.972, 2.416, 10.476], [0.412, 2.685, 6.705], [1.203, 8.597, 7.351], [1.874, 0.763, 8.33], [1.94, 2.366, 6.289], [7.43, 5.743, 9.886], [8.146, 6.325, 11.192], [10.326, 4.081, 6.14], [7.068, 9.426, 5.835], [8.041, 10.284, 8.435], [0.317, 2.795, 8.334], [5.966, 8.159, 9.573], [3.897, 3.838, 13.967], [9.375, 7.399, 7.386], [2.1, 6.208, 6.934], [9.219, 7.242, 5.768], [4.06, 9.236, 6.095], [2.875, 1.327, 7.14], [3.925, 2.76, 15.192], [3.12, 4.274, 8.36], [8.546, 5.795, 5.443], [8.305, 2.63, 15.149], [5.612, 9.398, 11.813], [1.636, 7.568, 6.162], [7.885, 7.938, 11.316], [5.764, 4.244, 8.335], [7.64, 3.155, 10.046], [3.429, 2.309, 11.184], [8.265, 1.59, 6.271], [4.44, 8.175, 9.054], [0.62, 6.938, 10.66], [7.508, 5.651, 12.496], [7.52, 10.207, 9.978], [0.289, 7.352, 5.235], [3.415, 0.221, 6.096], [9.796, 6.06, 11.218], [3.562, 8.93, 10.187], [9.588, 9.929, 8.099], [9.59, 3.514, 18.271], [4.521, 3.047, 10.256], [0.158, 6.544, 14.924], [7.849, 1.303, 7.849], [10.303, 8.498, 8.149], [2.657, 5.803, 8.409], [1.558, 6.041, 9.652], [7.112, 9.356, 7.467], [8.732, 4.411, 6.262], [4.313, 8.902, 7.646], [8.168, 8.371, 5.234], [0.966, 1.709, 9.372], [0.629, 9.443, 13.824], [0.012, 8.111, 9.714], [4.19, 2.051, 7.785], [7.878, 3.098, 5.769], [4.203, 10.115, 18.157], [5.881, 0.869, 18.07], [0.864, 3.156, 19.886], [5.411, 8.517, 18.269], [0.763, 4.242, 23.765], [4.371, 3.282, 19.872], [4.264, 4.242, 23.765], [0.764, 9.491, 23.766], [9.516, 1.832, 21.756], [7.813, 8.421, 19.544], [7.296, 1.385, 15.403], [7.764, 9.49, 23.765], [6.224, 7.222, 19.609], [2.042, 6.021, 15.755], [4.407, 4.745, 18.19], [4.265, 9.49, 23.765], [2.255, 7.209, 19.611], [6.015, 9.808, 21.946], [6.013, 1.835, 21.756], [9.515, 9.807, 21.945], [7.84, 5.916, 20.094], [9.963, 8.561, 17.818], [0.74, 4.579, 18.321], [2.513, 8.34, 23.336], [4.261, 7.05, 23.703], [0.9, 4.361, 16.255], [9.515, 3.091, 23.338], [9.943, 0.832, 18.019], [4.265, 5.675, 22.235], [7.766, 4.241, 23.766], [7.767, 7.049, 23.706], [4.266, 1.801, 23.712], [9.456, 7.313, 19.538], [2.514, 4.56, 21.947], [0.654, 8.443, 20.047], [4.155, 6.192, 19.827], [9.515, 4.555, 21.943], [6.015, 3.09, 23.339], [9.515, 8.34, 23.337], [7.807, 0.785, 20.093], [0.764, 7.049, 23.71], [4.266, 0.428, 22.24], [2.509, 7.086, 21.752], [6.21, 5.919, 18.08], [0.765, 1.8, 23.711], [4.221, 0.635, 20.068], [7.773, 4.504, 18.089], [0.812, 9.916, 18.615], [2.516, 1.838, 21.758], [4.409, 10.326, 16.202], [9.532, 2.02, 19.64], [2.514, 3.092, 23.34], [0.769, 0.655, 20.188], [1.766, 6.369, 17.825], [2.614, 2.188, 19.672], [6.016, 4.558, 21.948], [6.015, 7.083, 21.754], [6.041, 2.065, 19.665], [0.684, 5.869, 20.046], [9.771, 1.966, 14.8], [7.647, 3.25, 19.67], [7.766, 0.425, 22.238], [0.764, 5.677, 22.236], [8.262, 9.023, 15.441], [5.818, 3.392, 17.698], [7.764, 1.799, 23.708], [0.766, 0.428, 22.239], [2.634, 8.828, 18.482], [7.767, 5.674, 22.236], [9.518, 7.083, 21.754], [6.014, 8.34, 23.336], [2.516, 9.812, 21.948], [7.929, 3.657, 13.87], [1.578, 2.078, 16.052], [8.138, 0.531, 12.594], [2.592, 4.787, 14.166], [9.243, 10.309, 14.108], [8.484, 1.598, 10.979], [5.371, 4.574, 13.812], [2.548, 7.628, 14.573], [3.956, 5.738, 16.493], [5.279, 7.676, 15.777], [7.894, 10.066, 17.702], [5.423, 1.716, 16.149], [9.235, 6.053, 17.842], [9.167, 7.279, 16.054], [10.481, 4.655, 13.611], [2.385, 0.874, 18.063], [7.209, 6.134, 15.052], [3.891, 0.783, 11.313]]}, "structure_after_r2SCAN": {"cell_angstrom": [10.5, 10.5, 29.0], "elements": "Si O Si O O O O O O Si O O O O Si Si O Si O Si O O O O Si O Si Si O O Si O O Si Si Si O O O Si O Si O O O Si Si Si Si O O O O O O O O O O O Si Si O O Si O O Si O O O O Hf O O O O O O O O O O O Hf Hf Hf O Hf O O O O O Hf Hf O O Hf O Hf O O O Hf O O O O Hf Hf O O Hf O O O O Hf Hf O O Hf Hf O O Hf O O Hf O O O Hf Hf O O O Hf O Hf O Hf O O Sr O O In In O O O Sr Sr In O In Sr O O O", "tags": "111010101100101011100001100001100000100110101101111001101110001000011100111121222112111212221112212122221211222122212111211211122111122112212222111111111111111111", "positions_angstrom": [[3.971, 9.649, 11.506], [10.262, 1.092, 10.245], [1.75, 8.406, 13.287], [9.895, 1.526, 6.162], [7.798, 3.394, 15.895], [2.95, 8.216, 5.44], [2.995, 9.347, 12.725], [3.954, 6.67, 8.865], [2.38, 3.295, 17.69], [6.924, 4.803, 13.678], [7.539, 0.433, 5.394], [5.524, 9.154, 5.365], [1.31, 7.469, 11.966], [8.316, 4.594, 7.806], [6.747, 8.969, 10.806], [4.426, 3.384, 8.688], [3.526, 2.667, 12.61], [7.27, 4.373, 9.021], [1.975, 2.39, 10.453], [0.412, 2.685, 6.705], [1.203, 8.597, 7.351], [1.874, 0.763, 8.33], [1.94, 2.366, 6.289], [7.404, 5.802, 9.804], [8.141, 6.336, 11.118], [10.326, 4.081, 6.14], [7.068, 9.426, 5.835], [8.041, 10.284, 8.435], [0.317, 2.795, 8.334], [5.963, 8.202, 9.606], [3.852, 3.713, 13.814], [9.375, 7.399, 7.386], [2.1, 6.208, 6.934], [9.219, 7.242, 5.768], [4.06, 9.236, 6.095], [2.875, 1.327, 7.14], [3.857, 2.726, 15.108], [3.12, 4.274, 8.36], [8.546, 5.795, 5.443], [8.126, 2.332, 14.762], [5.56, 9.344, 11.854], [1.636, 7.568, 6.162], [7.879, 7.937, 11.319], [5.764, 4.244, 8.335], [7.65, 3.209, 10.064], [3.448, 2.195, 11.096], [8.265, 1.59, 6.271], [4.454, 8.165, 9.055], [0.607, 6.932, 10.616], [7.51, 5.566, 12.366], [7.462, 10.224, 9.937], [0.289, 7.352, 5.235], [3.415, 0.221, 6.096], [9.779, 6.05, 11.128], [3.515, 8.805, 10.205], [9.588, 9.929, 8.099], [9.352, 3.082, 17.777], [4.521, 3.053, 10.254], [0.023, 6.293, 14.511], [7.849, 1.303, 7.849], [10.303, 8.498, 8.149], [2.657, 5.803, 8.409], [1.54, 6.027, 9.62], [7.112, 9.356, 7.467], [8.732, 4.411, 6.262], [4.313, 8.902, 7.646], [8.168, 8.371, 5.234], [0.948, 1.699, 9.365], [0.583, 9.397, 13.816], [0.002, 8.125, 9.703], [4.19, 2.051, 7.785], [7.878, 3.098, 5.769], [3.962, 9.783, 17.716], [5.68, 0.502, 17.652], [0.611, 2.783, 19.431], [5.195, 8.183, 17.835], [0.524, 3.848, 23.322], [4.125, 2.908, 19.465], [4.026, 3.848, 23.322], [0.526, 9.097, 23.323], [9.278, 1.439, 21.313], [7.594, 8.012, 19.13], [7.126, 1.066, 14.93], [7.526, 9.096, 23.322], [5.986, 6.85, 19.174], [1.85, 5.779, 15.398], [4.182, 4.365, 17.78], [4.027, 9.097, 23.322], [2.027, 6.84, 19.189], [5.777, 9.414, 21.503], [5.774, 1.441, 21.313], [9.277, 9.414, 21.502], [7.607, 5.518, 19.647], [9.744, 8.145, 17.402], [0.481, 4.195, 17.862], [2.275, 7.946, 22.893], [4.023, 6.657, 23.26], [0.734, 4.031, 15.766], [9.277, 2.697, 22.895], [9.689, 0.41, 17.593], [4.027, 5.282, 21.792], [7.528, 3.847, 23.323], [7.528, 6.655, 23.263], [4.028, 1.407, 23.27], [9.247, 6.914, 19.126], [2.276, 4.166, 21.504], [0.434, 8.069, 19.619], [3.925, 5.815, 19.388], [9.277, 4.161, 21.5], [5.776, 2.696, 22.896], [9.277, 7.946, 22.894], [7.568, 0.391, 19.652], [0.526, 6.655, 23.267], [4.028, 0.035, 21.797], [2.27, 6.692, 21.309], [5.99, 5.562, 17.657], [0.527, 1.406, 23.268], [3.988, 0.258, 19.612], [7.556, 4.142, 17.739], [0.589, 9.532, 18.177], [2.278, 1.444, 21.315], [4.158, 10.111, 15.77], [9.299, 1.624, 19.194], [2.276, 2.698, 22.897], [0.544, 0.274, 19.742], [1.518, 6.009, 17.418], [2.368, 1.826, 19.244], [5.778, 4.164, 21.505], [5.777, 6.69, 21.311], [5.825, 1.707, 19.248], [0.46, 5.48, 19.61], [9.615, 1.716, 14.452], [7.462, 2.867, 19.3], [7.528, 0.032, 21.795], [0.526, 5.284, 21.793], [8.067, 8.682, 15.079], [5.649, 3.031, 17.395], [7.526, 1.405, 23.265], [0.528, 0.034, 21.796], [2.433, 8.454, 18.064], [7.528, 5.281, 21.793], [9.28, 6.689, 21.311], [5.776, 7.947, 22.893], [2.277, 9.418, 21.506], [7.826, 3.388, 13.468], [1.518, 1.696, 15.583], [8.055, 0.195, 12.33], [2.543, 4.662, 13.784], [9.084, 10.049, 13.927], [8.4, 1.586, 10.968], [5.316, 4.451, 13.587], [2.478, 7.513, 14.442], [3.754, 5.445, 16.138], [5.098, 7.329, 15.41], [7.642, 9.637, 17.359], [5.293, 1.409, 15.777], [9.079, 5.627, 17.447], [8.988, 6.924, 15.676], [10.364, 4.294, 13.333], [2.14, 0.505, 17.627], [7.176, 5.844, 14.881], [3.918, 0.674, 11.037]]}, "run_times": ["melt and quench of 2 cells with the learned potential PET-MAD, 64 runs (162 atoms): 3,182 to 5,678 s each on 4 vCPUs (AMD EPYC, Intel Xeon).", "r²SCAN relaxation, 128 runs (162 atoms): 132 to 921 s each on 16 vCPUs (AMD EPYC, Intel Xeon).", "HSE06 single point, 4 runs (162 atoms): 503 to 770 s each on 16 vCPUs (AMD EPYC)."]}